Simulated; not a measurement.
{"formula": "Ga2Al2Sb2O9", "space_group": "Pbam", "property": "Mössbauer parameters", "of": {"nucleus": "121Sb"}, "method": {"name": "r²SCAN", "program": "dft", "known_error": "In our tests its isomer shifts missed 16 measured ones by 0.5 mm/s on average, and its quadrupole couplings missed 83 measured ones of various elements, three of them Sb's, by 10% in the median."}, "notes": ["The parameters are for atoms at rest. Velocities are for the γ ray of 37.13 keV. The coupling is eQVzz, for the ground level's tabulated quadrupole moment Q of −543 mb (Stone, IAEA, INDC(NDS)-0833, 2021).", "The isomer shift is against InSb, from the density at the nucleus by a straight line that is fitted to the measured shifts of 16 sites. In our tests that line put InSb itself at +0.47 mm/s, and not at zero. How well it ranks similar crystals hasn't been tested.", "Spin–orbit coupling is left out, which can move the gradients at and beside Sb. In our tests it moved some heavy elements' by next to nothing, and Bi's in Bi₂Se₃ by over half.", "The remaining notes are on the crystal's structure and ground state.", "The gap in r²SCAN is typically 20 to 30% too narrow, by our tests."], "values": {"sites": {"Sb": {"isomer_shift_mm_per_s": -4.51, "quadrupole_coupling_mm_per_s": 16.32, "Vzz_1e21_V_per_m2": -37.2, "asymmetry": 0.05, "Vzz_axis": "at 50° to its shortest bond (to O)"}}}, "structure": {"cell": {"a": 7.917, "b": 8.019, "c": 5.738}, "sites": [["Ga", "4g", 0.155, 0.3372, 0], ["Al", "4e", 0, 0, 0.2419], ["Sb", "4h", 0.1801, 0.6673, 0.5], ["O", "2c", 0, 0.5, 0], ["O", "4g", 0.1234, 0.904, 0], ["O", "4h", 0.1365, 0.919, 0.5], ["O", "8i", 0.1399, 0.1956, 0.2581]], "relaxed_in": "r²SCAN", "starting_structure": "a guess, made by putting other elements into another crystal's structure, and relaxing or resizing it with learned potentials"}, "ground_state": {"method": "r²SCAN", "program": "dft", "energy_above_hull_meV_per_atom": 0, "magnetic_order": "none"}, "notes_on_the_results": {"notes": ["By Löwdin's projections, Sb's valence shell holds 1.65 s and 1.81 p electrons, of which the p orbital along the axis of Vzz holds 0.83 electrons, and the two across it 0.49 each on average. These counts move charge from anions to cations, so they compare only between sites with like neighbours, and to about 0.03 electron. In our tests such counts followed large changes of a gradient, but not always those of about 10%. In a few test crystals an s electron was worth about −19 mm/s of shift, and a p electron +1."]}, "run_times": {"this_property": ["r²SCAN single point with electric field gradients (30 atoms, 120 k-points): 15 s on 16 vCPUs (AMD EPYC).", "r²SCAN single point (30 atoms, 120 k-points): 15 s on 16 vCPUs (AMD EPYC).", "Together these used 8.0 vCPU-minutes."]}}